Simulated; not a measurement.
{"formula": "IrSe2", "space_group": "Pnma", "property": "relaxed structure and ground state", "method": {"name": "PBEsol", "program": "dft", "in_general": "The crystal is relaxed with density functional theory in a plane-wave PAW code, using PBEsol, a GGA functional, with spin. DFT starts from a learned potential's guess (PET-MAD or PET-OMat) where that lies near the starting structure, and from the starting structure too where the guess goes far. A few collinear magnetic orders are tried wherever a moment survives, and the relaxation keeps the starting symmetry unless such an order lowers it. All this is at 0 K, for perfectly ordered crystals, without zero-point energy, spin–orbit coupling, a Hubbard U or long-range dispersion forces."}, "structure": {"cell": {"a": 20.91, "b": 3.759, "c": 5.927}, "sites": [["Ir", "4c", 0.0767, 0.25, 0.0701], ["Ir", "4c", 0.3051, 0.25, 0.0604], ["Se", "4c", 0.1216, 0.25, 0.4538], ["Se", "4c", 0.2613, 0.25, 0.684], ["Se", "4c", 0.3615, 0.25, 0.4284], ["Se", "4c", 0.4909, 0.25, 0.7251]], "relaxed_in": "PBEsol", "starting_structure": "a measured one from the Crystallography Open Database", "before_relaxation": {"space_group": "Pnma", "cell": {"a": 20.94, "b": 3.74, "c": 5.93}, "sites": [["Ir", "4c", 0.076, 0.25, 0.073], ["Ir", "4c", 0.304, 0.25, 0.058], ["Se", "4c", 0.121, 0.25, 0.455], ["Se", "4c", 0.263, 0.25, 0.676], ["Se", "4c", 0.363, 0.25, 0.426], ["Se", "4c", 0.493, 0.25, 0.73]]}}, "values": {"volume_Å3_per_atom": 19.41, "density_g_per_cm3": 9.99, "formation_energy_eV_per_atom": -0.364, "band_gap_eV": 0.08, "least_direct_gap_eV": 0.49, "magnetic_order": "none"}, "measured": ["Measured at an unlisted temperature: a = 20.940 Å, b = 3.740 Å and c = 5.930 Å (Wyckoff, Crystal Structures, volume 1, 1963; COD 9009096). The relaxed volume is 0.3% larger. In the measured cell, the relaxed fractional coordinates put every atom within 0.06 Å of its measured place."], "notes_on_the_results": {"notes": ["Relaxed IrSe₂: space group Pnma, 24 atoms in the primitive cell, 19.41 Å³ per atom, 9.99 g/cm³", "Neighbours: Ir1 has 6 Se at 2.43 to 2.53 Å [IrSe₆ octahedron, angles 81 to 101°]. Ir2 has 6 Se at 2.41 to 2.51 Å [IrSe₆ octahedron, angles 81 to 100°]. Se1 has 3 Ir (1 at 2.46 and 2 at 2.51 Å). Se2 has 3 Ir (1 at 2.41 and 2 at 2.45 Å) and 1 Se at 2.59 Å. Se3 has 3 Ir (2 at 2.43 and 1 at 2.48 Å) and 1 Se at 2.59 Å. Se4 has 3 Ir (1 at 2.51 and 2 at 2.53 Å). The shortest Ir–Ir distance is 3.76 Å.", "Formation energy: −0.364 eV per atom, from fcc Ir (space group Fm-3m) and trigonal Se (space group P3_121).", "Magnetism: no moments. No lower state came from starting with parallel spins.", "Band gap (PBEsol): 0.08 eV, indirect, from a point near k = (0, 0.14, 0) to the zone-boundary point k = (0, 0.5, 0.5). The least direct gap is 0.49 eV, at a point near k = (0.29, 0.19, 0.02). Here k is in the reciprocal axes of the conventional cell."]}, "run_times": {"this_calculation": ["PBEsol single point, 3 runs (24 atoms): from 48 s (80 k-points, light settings) to 77 s (128 k-points) on 4 vCPUs (AMD EPYC), summing to 3.0 min.", "PBEsol single point, 3 runs (24 atoms): from 12 s (80 k-points, spin-polarised, light settings) to 14 s (196 k-points) on 16 vCPUs (AMD EPYC), summing to 38 s.", "PBEsol relaxation (24 atoms, 40 k-points, 8 steps): 26 s on 16 vCPUs (Intel Xeon).", "PBEsol single point with band energies, 2 runs (24 atoms, 48 k-points): 16 s (bands at 56 k-points) and 17 s (bands at 83 k-points) on 16 vCPUs (AMD EPYC).", "PBEsol single point with band energies (24 atoms, 48 k-points, bands at 15 k-points): 27 s on 4 vCPUs (AMD EPYC).", "Together these used 40 vCPU-minutes."]}}